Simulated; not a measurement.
{"defect": "a vacancy of O", "place": "2.1 Å into the amorphous HfO₂ from interface 1, monolayer WS₂ under amorphous HfO₂", "stack": "amorphous HfO₂ on monolayer WS₂", "series": ["the O vacancy in a stack of amorphous HfO₂ on monolayer WS₂, by its depth at interface 1, monolayer WS₂ under amorphous HfO₂"], "model": "The clean cell has 198 atoms and is 12.7 × 11.0 Å in the plane. It repeats 6 Å of monolayer WS₂ and 13 Å of amorphous HfO₂, with no vacuum. The periodic stack alternates unstrained monolayer WS₂ with amorphous HfO₂, whose outermost O atoms are 11 Å apart, across van der Waals gaps. One S atom has a weak bond of 2.9 Å to an exposed Hf. The oxide's faces have 2.9 hydroxyl groups per nm². The oxide was melted and quenched alone, between flat walls, on the learned potential NEP89, and then annealed on the learned potential PET-MAD, while a restraint kept the film from polarising along the normal. This one was chosen from 8 that r²SCAN+rVV10 relaxed, by their energies, gaps, built-in fields and odd coordinations. It was made with Mo, of which W then replaced all. r²SCAN+rVV10 aged it by keeping whichever of 294 local disturbances lowered it without ordering the glass further, and relaxed its atoms and its period. It is one model of many possible local structures.", "method": "Plane-wave PAW DFT in our DFT code, with waves that fade out about a cutoff of 510 eV and end at 561, the one k-point (¼, ¼, ¼) and 0.01 eV of Gaussian smearing. The meta-GGA r²SCAN and the screened hybrid HSE06 each relaxed all the atoms, at a fixed lattice. In this stack r²SCAN has rVV10 and HSE06 has D3(BJ), and the others have no dispersion. In the model that corrects for periodic images, the sheet has its bulk crystal's permittivities over one layer's spacing, and a further 0.6 Å of vacuum, with smoothed edges, parts it from the insulator on each side. That width was fitted to the far atoms' potentials in 58 charged states of such stacks with glasses, and in five with h-BN. The learned potential PET-MAD, which knows no charge, relaxed 36 starts near this site and proposed 10 forms. Rough neutral single points, and then the relaxed states' orbitals, suggested which charges could be stable with the Fermi level between about -1.3 and 3.7 eV on HSE06's scale below. No charge past ±4 was tried, nor past ±2 in a cell that differs from the clean one only by an O atom or an added H. r²SCAN relaxed the likeliest forms, and some that were built by rule, with the charge +2, +1 or 0. In each charge that it held, it also relaxed any new form among the lowest two that another learned potential found from those forms and 32 or more distortions. That search had two rounds, whose starts and forms are counted together, repeats included. The second had more and other distortions, and handed up to twice as many forms to r²SCAN. HSE06 relaxed the lowest of them and further starts, with the charge +2 or 0. Each charge's lowest state was then solved again, in every functional, with a free spin and a search for lower electronic states. A charge counts only if it stays at the defect. Its periodic images are removed by this study's own solution of Komsa and Pasquarello's model, with a Gaussian charge and a fitted dipole between layers of calculated permittivity, lined up at the far atoms. As a check, HSE06 relaxed each state again in a cell of twice the area, without that search. A layer's band edges are calculated apart, in the same functional on a k-mesh, and lined up by the potential at its inner atoms. They are the bulk material's, and lack a thin layer's confinement, though a monolayer's are those of the lone sheet. A crystal's have r²SCAN's shift from spin–orbit coupling, which nothing else has, and a glass's lie in the tails of its bands. No energy has vibrations or temperature.", "known_errors": "Against 10 measured levels of dangling bonds at Si and SiC under SiO₂, HSE06 was 0.58 eV off on average (28% of the gap). That failed our check, as it did no better between like cases than predicting no change. On Si its +1/0 levels were on average 0.31 eV too low (28%), and its 0/−1 levels 0.13 eV too high (12%). On SiC those of a C adatom over a second-layer C, which may not be the measured centre, were 2.01 eV too high (62%). Against 46 measured levels of main-group defects in bulk crystals, placed in the middle of such stacks' channels, HSE06 gave a value for 43, and was 0.13 eV off on average (7% of the gap). That missed our marks, but beat predicting no change between like cases. Against 24 measured levels of transition metals placed likewise, HSE06 was 0.18 eV off on average (13% of the gap). That passed our check. Against 9 measured levels in insulators, which are less surely assigned, HSE06 gave a value for 7, and was 0.54 eV off on average (8% of the insulator's calculated gap), mostly too low. That missed our marks, but beat predicting no change between like cases. Against 36 measured valence offsets at insulators, HSE06 was 0.73 eV off on average (36% of their size), mostly too low. That missed our marks, but beat predicting no change between like cases. HSE06's isotropic hyperfine couplings were a median of 22% from 9 measured ones. That missed our marks, but beat predicting no change between like cases. A 4×4 k-mesh moved r²SCAN's formation energies of seven defects by up to 0.03 eV (about 1%) in a stack on Si that is 12 Å wide, and a Si vacancy's by 0.18 eV (about 5%) in one of 11 Å. The search for forms had one round unless the method says two, and it can miss a lower one, above all in a glass. After one round, a harder search put some charge over 0.1 eV lower in r²SCAN in 18 of 70 random defects, by 0.55 eV on average (19% of those formation energies) and up to 1.3. After two, a third round did so in 8 of 50 others, by 0.47 eV on average (23% of those formation energies) and up to 1.0. A state with fewer than two unpaired electrons had our DFT code's light search for lower electronic states, and its standard one lowered none of 180 such states. In 139 defects, VASP's r²SCAN levels on the same structures differed by 0.02 eV on average (0.8% of the first layer's HSE06 gap).", "notes": ["No vacancy was annealed. An ionic glass can close up around an ionised one, so charge +2 may reach lower forms, which would raise its levels. In two bulk cells of amorphous IGZO, anneals gained 0.5 to 0.9 eV, though much of that may have been the glass's own ageing.", "None of the other charges that were tried gave HSE06 a deep level in that range. This cell can't show a shallow level.", "The defect may have further levels in its own layer's wider gap, since a charge whose orbital lies in the bands of monolayer WS₂ can't be kept on it here."], "conventions": "Edges, levels and orbitals count from each functional's own valence edge of monolayer WS₂, where that layer comes nearest to the defect. A formation energy has the Fermi level there, and exchanges atoms with O₂ molecules. Atoms keep their numbers in the clean stack. The near atoms' places count from the defect's centre, with z across the layers. Each is at its periodic image nearest that, so a bond may cross the cell's edge. An IAO charge is an atom's charge in our DFT code's intrinsic atomic orbitals.", "the_site_in_the_clean_stack_in_HSE06": {"atoms": [{"atom": "O124", "bonds_angstrom": ["Hf 2.103", "Hf 2.111", "Hf 2.156"], "bond_angles_degrees": [97.2, 108.5, 146.4], "iao_charge": -0.79}], "distances_between_its_neighbours_angstrom": [3.2, 3.42, 4.08]}, "band_edges_eV": {"HSE06": {"monolayer WS₂": {"valence": 0.0, "conduction": 2.07}, "amorphous HfO₂": {"valence": -1.27, "conduction": 4.28}}, "HISS": {"monolayer WS₂": {"valence": 0.0, "conduction": 2.15}, "amorphous HfO₂": {"valence": -1.73, "conduction": 4.63}}, "TASK": {"monolayer WS₂": {"valence": 0.0, "conduction": 1.78}, "amorphous HfO₂": {"valence": -0.73, "conduction": 4.59}}, "r²SCAN": {"monolayer WS₂": {"valence": 0.0, "conduction": 1.71}, "amorphous HfO₂": {"valence": -0.8, "conduction": 3.62}}}, "lowest held charges as the Fermi level rises through the gap of monolayer WS₂": {"HSE06": ["+2"], "HISS": ["+2"], "TASK": ["+2"], "r²SCAN": ["+2"]}, "charge_states": [{"charge": "+2", "formation_energy_eV": {"HSE06": 0.53, "HISS": 0.34, "r²SCAN": 1.34}, "in_HSE06": {"net_spin_moment_mu_B": 0, "atoms": [{"atom": "Hf53", "bonds_angstrom": {"O183": 1.923, "O110": 2.006, "O157": 2.057, "O120": 2.09, "O155": 2.265, "O180": 2.593}, "iao_charge": 1.57, "iao_charge_in_the_clean_stack": 1.6}, {"atom": "Hf73", "bonds_angstrom": {"O170": 2.01, "O178": 2.013, "O105": 2.03, "O157": 2.045, "O141": 2.174, "O129": 2.278}, "iao_charge": 1.48, "iao_charge_in_the_clean_stack": 1.51}, {"atom": "Hf69", "bonds_angstrom": {"O160": 1.934, "O190": 1.969, "O129": 2.022, "O178": 2.095, "O166": 2.125}, "iao_charge": 1.54, "iao_charge_in_the_clean_stack": 1.56}, {"atom": "Hf60", "bonds_angstrom": {"O161": 1.977, "O170": 2.081, "O172": 2.081, "O137": 2.133, "O126": 2.152, "O169": 2.16}, "iao_charge": 1.56, "iao_charge_in_the_clean_stack": 1.52}, {"atom": "O157", "bonds_angstrom": {"Hf73": 2.045, "Hf53": 2.057, "Hf93": 2.512}, "bond_angles_degrees": [88.7, 96.0, 148.5], "iao_charge": -0.81, "iao_charge_in_the_clean_stack": -0.81}, {"atom": "Hf83", "bonds_angstrom": {"O145": 1.964, "O153": 1.973, "O166": 1.989, "O108": 2.1, "O148": 2.143}, "iao_charge": 1.57, "iao_charge_in_the_clean_stack": 1.56}, {"atom": "O129", "bonds_angstrom": {"Hf86": 2.011, "Hf69": 2.022, "Hf73": 2.278}, "bond_angles_degrees": [98.3, 99.1, 150.8], "iao_charge": -0.77, "iao_charge_in_the_clean_stack": -0.77}], "distances_across_the_defect_angstrom": {"Hf73–Hf69": 3.28, "Hf53–Hf73": 3.95, "Hf53–Hf69": 4.81}, "new_bonds_angstrom": {"Hf52–O143": 2.4, "Hf53–O180": 2.59, "Hf54–O105": 2.72, "Hf58–O159": 2.42, "Hf63–O168": 2.81, "Hf73–O129": 2.28, "Hf93–O130": 2.35}, "broken_bonds_angstrom": {"Hf60–O157": 2.86, "Hf83–O129": 3.37}, "largest_move_of_a_host_atom_angstrom": {"within 5 Å": 1.02, "beyond": 1.22}, "included_correction_for_periodic_images_eV": 0.18, "near_atoms_angstrom": {"O157": [1.75, -0.36, 0.72], "O129": [-1.17, -1.27, 1.62], "Hf73": [0.74, -2.14, 0.72], "O183": [0.19, 2.39, -0.47], "Hf53": [1.69, 1.69, 0.5], "Hf69": [-2.24, -1.02, -0.08], "O178": [-0.76, -2.41, -0.59], "O160": [-2.56, 0.65, -0.99], "O110": [0.75, 1.55, 2.27], "O95": [-2.06, 2.04, 1.33], "O105": [1.06, -1.92, 2.71], "Hf93": [1.72, -0.04, 3.21], "S7": [-0.6, 0.38, -3.64], "Hf77": [-1.4, 3.5, -0.01], "O166": [-3.75, -0.22, 1.19], "O170": [2.39, -3.18, 0.25], "Hf86": [-0.98, -2.01, 3.48], "O155": [3.81, 1.81, -0.29], "O190": [-3.27, -2.67, -0.38], "O137": [4.0, -1.31, -0.85], "O141": [0.12, -4.13, 1.32], "O120": [2.33, 3.48, 1.37], "O180": [3.28, 1.5, 2.54], "Hf60": [3.96, -2.13, 1.12], "O172": [3.55, -1.12, 2.89], "Hf83": [-4.16, -0.69, 3.08], "O108": [-3.43, 1.14, 3.81], "O145": [-2.9, -1.75, 4.15], "O126": [5.3, -0.45, 1.16], "O169": [3.33, -3.62, 2.55], "O148": [-4.64, -2.54, 2.1], "O161": [5.55, -3.3, 1.14], "O153": [-5.93, -0.4, 3.89]}}, "change of HSE06's formation energy in a cell of twice the area, eV": 0.04, "higher_forms_without_the_electronic_search": {"r²SCAN": [{"eV_higher": 0.04, "net_spin_moment_mu_B": 0, "new_bonds_angstrom": {"Hf53–O180": 2.67, "Hf93–O130": 2.46}, "broken_bonds_angstrom": {"Hf60–O157": 2.95}}, {"eV_higher": 0.09, "net_spin_moment_mu_B": 0, "new_bonds_angstrom": {"Hf53–O180": 2.69, "Hf93–O130": 2.39}, "broken_bonds_angstrom": {"Hf60–O157": 3.17, "Hf93–O157": 3.03}}, {"eV_higher": 0.49, "net_spin_moment_mu_B": 0, "new_bonds_angstrom": {"Hf50–O115": 2.6, "Hf58–O159": 2.28, "Hf63–O168": 2.43, "Hf69–O95": 2.01, "Hf75–O99": 2.5, "Hf75–O132": 2.67, "Hf77–O160": 2.15}, "broken_bonds_angstrom": {"Hf50–O151": 3.17, "Hf58–O141": 2.87, "Hf63–O178": 4.17, "Hf69–O190": 2.95, "Hf74–O143": 3.39, "Hf75–O95": 3.26, "Hf89–O161": 3.05}}]}}], "to_add_to_HSE06's_formation_energies_eV": {"with O from amorphous HfO₂ that is in equilibrium with the element Hf": -5.25}, "charges_tried_and_not_held": {"HSE06": {"0": "an electron lay in the stack's own empty states, wholly or in part"}, "r²SCAN": {"+1": "an electron lay in the stack's own empty states, wholly or in part", "0": "an electron lay in the stack's own empty states, wholly or in part"}}, "agreement_of_the_functionals": {"formation_energies_of_one_sign": "1 of 1"}, "run_times": ["r²SCAN relaxation in our DFT code, 9 runs (197 to 198 atoms): 143 to 964 s each on 16 vCPUs (AMD EPYC, AMD EPYC 9755, Intel Xeon, Intel Xeon 6975P-C).", "search of the defect's forms with the learned potential PET-MAD, 2 runs (197 atoms): 250 to 323 s each on 16 vCPUs (AMD EPYC).", "r²SCAN single point with a search for lower states in our DFT code, 3 runs (197 to 198 atoms): 217 to 430 s each on 16 vCPUs (AMD EPYC, Intel Xeon 6975P-C).", "r²SCAN rough single points on the proposed forms in our DFT code, 3 runs (197 atoms): 30 to 471 s each on 16 vCPUs (AMD EPYC, AMD EPYC 9755, Intel Xeon).", "relaxations with a learned potential, and not DFT, 2 runs (197 atoms): 9 to 13 s each on one shared H100.", "HSE06 relaxation in our DFT code, 4 runs (197 to 198 atoms): 1,190 to 3,552 s each on 16 vCPUs (AMD EPYC, Intel Xeon, Intel Xeon 6975P-C).", "HSE06 single point with a search for lower states in our DFT code (198 atoms): 57 s on one H200.", "HSE06 single point with a search for lower states in our DFT code (197 atoms): 3,096 s on 32 vCPUs (Intel Xeon).", "HISS single point with a search for lower states in our DFT code, 2 runs (197 to 198 atoms): 74 to 91 s each on one H100.", "TASK single point with a search for lower states in our DFT code (197 atoms): 26 s on one H100.", "TASK single point with a search for lower states in our DFT code (198 atoms): 602 s on 16 vCPUs (AMD EPYC).", "r²SCAN relaxation in our DFT code (198 atoms): 19 s on one H100.", "HSE06 relaxation in our DFT code (396 atoms): 54 s on one H200.", "HSE06 relaxation in our DFT code (395 atoms): 70 s on one H100."]}